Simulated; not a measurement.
{"formula": "CsCuCl3", "space_group": "C2/c", "property": "orbital make-up of the electronic states", "method": {"name": "r²SCAN+U+rVV10 (U = 3 eV on Cu), with Löwdin's projections of the states", "program": "our DFT code", "known_error": "In our tests on eleven compounds of Cr to Ni, VASP's U, which acts on other orbitals than our DFT code's, gave the d states 1 to 9 points more of the valence edge, in one made the lowest empty state another band's, and moved the d states' centre up by up to 0.4 eV and the anion's p down by up to 0.6 in the five where those were compared, while another choice of orbitals often changes a share by 10 to 60% of itself."}, "notes": ["Our DFT code projects the states on free atoms' orbitals, made orthogonal by Löwdin's method, and our own script averages over energy, so counts and shares are approximate.", "A shell's centre is the mean energy of the middle 80% of its filled states, over all its element's atoms, and its marks are the means around their 10% and 90% points. Its count includes its share of the bonds, so a formally empty shell has one too.", "Energies are from the valence-band top, and states are counted down to −12 eV, or −17 for Cs 5p and Cl 3p. A shell may have gaps between its marks, so its centre is a mean and needn't be a level. Weight in a distant band can pull a mark far out, and the centre too.", "The U lowers the filled states of the shell that it acts on and raises the empty ones, so these figures depend on its size.", "The shares of the highest filled and the lowest empty state are means over any states that are degenerate with them. Those within 0.3 eV can differ, since a flatter band nearby can outweigh that state.", "The rest of the states lies in shells that aren't named, such as most elements' outer s, or in no orbital, as between the atoms. Most metals' empty p shells aren't projected on, so their neighbours' counts and shares take in part of that weight.", "The empty d shell of Cs isn't projected on, so the other atoms' shares take in part of that weight.", "These states are calculated without spin–orbit coupling, which would split Cs 5p.", "The remaining notes are on the crystal's structure and ground state.", "In our tests on five chlorides and bromides, the gap in r²SCAN with a U was up to 1.5 eV too narrow.", "r²SCAN+U+rVV10 can choose the wrong magnetic order, or give one to a crystal that really has none.", "With a U, an order of the d orbitals can distort a crystal far more than it really does."], "caution": "The crystal's structure or ground state is in some doubt; see the notes after the results.", "values": {"filled_shells": {"Cs 5p": {"electrons_per_atom": 6.0, "centre_eV": -6.25, "lower_mark_eV": -6.4, "upper_mark_eV": -5.8}, "Cu 3d": {"electrons_per_atom": 9.3, "centre_eV": -3.36, "lower_mark_eV": -4.8, "upper_mark_eV": -1.5}, "Cl 3p": {"electrons_per_atom": 5.6, "centre_eV": -1.74, "lower_mark_eV": -4.0, "upper_mark_eV": -0.4}}, "shares_within_0.3_eV_of_the_valence_band_top_percent": {"Cl 3p": 81, "Cu 3d": 18, "the rest": 1}, "shares_within_0.3_eV_of_the_conduction_band_bottom_percent": {"Cu 3d": 54, "Cl 3p": 43, "the rest": 3}, "shares_of_the_highest_filled_state_percent": {"Cl 3p": 83, "Cu 3d": 16, "the rest": 1}, "shares_of_the_lowest_empty_state_percent": {"Cu 3d": 55, "Cl 3p": 42, "the rest": 3}}, "structure": {"cell": {"a": 7.172, "b": 12.145, "c": 6.054, "beta": 93.99}, "sites": [["Cs", "4e", 0, 0.3369, 0.25], ["Cu", "4a", 0, 0, 0], ["Cl", "4e", 0, 0.8517, 0.25], ["Cl", "8f", 0.2385, 0.0829, 0.214]], "relaxed_in": "r²SCAN+U+rVV10 (U = 3 eV on Cu)", "starting_structure": "a calculated one from the Materials Project"}, "ground_state": {"method": "r²SCAN+U+rVV10", "program": "our DFT code", "energy_above_hull_meV_per_atom": 0, "magnetic_order": "antiferromagnetic"}, "notes_on_the_results": {"notes": ["The highest energy at which Cs 5p holds most of the states is −6.11 eV, and the next band begins 0.75 eV above that.", "The remaining notes are on the crystal's structure and ground state.", "The crystal's relaxation began in space group P6_3mc with 10 atoms in the primitive cell, and didn't keep that symmetry.", "The electrons with a U may settle in several states, and this is the lowest that a search found in this cell."]}, "run_times": {"this_property": ["Our DFT code, r²SCAN+U+rVV10 single point with density of states (20 atoms, 48 k-points, 360-point k-mesh for the density of states, spin-polarised): 92 s on 16 vCPUs (AMD EPYC)."]}}